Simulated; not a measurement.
{"formula": "LaAuSi3", "space_group": "P2/m", "property": "orbital make-up of the electronic states", "method": {"name": "r²SCAN, with Löwdin's projections of the states", "program": "our DFT code", "known_error": "In our tests on 61 crystals, our DFT code and VASP agreed within 0.05 eV on a centre and 1 point on a share nine times in ten, but another choice of orbitals often changes a share by 10 to 60% of itself, and typically moves a centre by 0.1 eV, or by 0.3 for an early metal's d and 0.7 for a metal's p."}, "notes": ["Our DFT code projects the states on free atoms' orbitals, made orthogonal by Löwdin's method, and our own script averages over energy, so counts and shares are approximate.", "A shell's centre is the mean energy of the middle 80% of its filled states, over all its element's atoms, and its marks are the means around their 10% and 90% points. Its count includes its share of the bonds, so a formally empty shell has one too.", "Energies are from the Fermi level, and states are counted down to −12 eV, or −17 for La 5d and Si 3p. A shell may have gaps between its marks, so its centre is a mean and needn't be a level. Weight in a distant band can pull a mark far out, and the centre too.", "Densities of states are of both spins, and are converged to about 5%, except beside narrow peaks and in dips. Those at the Fermi level are averaged over about 0.1 eV, so beside a steep edge they take in its tail.", "The rest of the states lies in shells that aren't named, such as most elements' outer s, or in no orbital, as between the atoms. Most metals' empty p shells aren't projected on, so their neighbours' counts and shares take in part of that weight.", "The d shell of La is wide enough to take in part of the neighbours' states, so its weight in the filled states and at the Fermi level can be too high.", "The f shell of La is empty in the free atom, so its count is mixed in from other states, and its weight in the filled states and at the Fermi level depends much on the projection.", "These states are calculated without spin–orbit coupling, which would split Au 5d."], "values": {"filled_shells": {"La 5d": {"electrons_per_atom": 2.3, "centre_eV": -2.93, "lower_mark_eV": -8.2, "upper_mark_eV": -0.6}, "La 4f": {"electrons_per_atom": 0.2, "centre_eV": -2.06, "lower_mark_eV": -6.3, "upper_mark_eV": -0.3}, "Au 5d": {"electrons_per_atom": 9.5, "centre_eV": -5.98, "lower_mark_eV": -7.4, "upper_mark_eV": -4.0}, "Si 3p": {"electrons_per_atom": 2.8, "centre_eV": -3.76, "lower_mark_eV": -8.2, "upper_mark_eV": -1.1}}, "states_at_the_fermi_level_per_eV_per_atom": 0.22, "mean_states_per_eV_per_atom_in_ranges_from_the_fermi_level": {"−1.5 to 0 eV": 0.33, "−0.3 to 0 eV": 0.23, "0 to 0.3 eV": 0.21, "0 to 1.5 eV": 0.39}, "shares_at_the_fermi_level_percent": {"Si 3p": 40, "La 5d": 31, "La 4f": 7, "Au 5d": 5, "the rest": 16}, "states_at_the_fermi_level_per_eV_per_atom_of_its_element": {"La 5d": 0.35, "La 4f": 0.075, "Au 5d": 0.055, "Si 3p": 0.15}}, "structure": {"cell": {"a": 4.355, "b": 4.185, "c": 11.19, "beta": 99.61}, "sites": [["La", "2m", 0.1807, 0, 0.3401], ["Au", "2n", 0.3294, 0.5, 0.779], ["Si", "2m", 0.4358, 0, 0.0981], ["Si", "2n", 0.1004, 0.5, 0.1045], ["Si", "2n", 0.2746, 0.5, 0.5519]], "relaxed_in": "r²SCAN", "starting_structure": "a calculated one from the Alexandria database"}, "ground_state": {"method": "r²SCAN", "program": "our DFT code", "energy_above_hull_meV_per_atom": 96, "magnetic_order": "none"}, "notes_on_the_results": {"notes": ["Within 1.5 eV of the Fermi level the density of states, per eV and atom and averaged over about 0.1 eV, is highest (0.68) at the upper end of that range. Within 1.5 eV of the Fermi level it is lowest (0.18) at +0.10 eV."]}, "run_times": {"this_property": ["Our DFT code, r²SCAN single point with density of states (10 atoms, 288 k-points, 1,440-point k-mesh for the density of states): 36 s on 16 vCPUs (Intel Xeon)."]}}